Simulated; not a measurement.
{"formula": "Ti4WBi2", "space_group": "I4/mcm", "property": "altermagnetism and spin splitting", "method": {"name": "r²SCAN", "program": "The DFT code and BoltzTraP2 26.3.1", "known_error": "Its classing of a given order agreed with a second analysis for all 137 antiferromagnets in our tests, and r²SCAN overstated the largest splitting by 40% in the one metal that we set against photoemission (Yang et al., arXiv:2405.12575)."}, "caution": "Some of these results are doubtful; see the notes after them.", "structure": {"cell": {"a": 10.63, "c": 5.22}, "sites": [["Ti", "16k", 0.0844, 0.203, 0], ["W", "4a", 0, 0, 0.25], ["Bi", "8h", 0.1414, 0.6414, 0]], "relaxed_in": "r²SCAN", "starting_structure": "a calculated one, made by putting other elements into a structure from the Materials Project or the Crystallography Open Database and relaxing it with the learned potential PET-OMat"}, "values": {"is_altermagnet": true, "largest_spin_moment_within_a_sphere_μB": 0.21, "wave_type": "d", "mean_splitting_in_the_top_1_eV_of_filled_states_eV": 0.034, "mean_splitting_in_the_bottom_1_eV_of_empty_states_eV": 0.041, "largest_splitting_in_those_filled_states_eV": 0.37, "largest_spin_polarisation_of_a_current_percent": 9, "is_clearly_below_other_sorts_of_order": false, "best_other_order_less_best_altermagnet_meV_per_magnetic_atom": -2.6}, "ground_state": {"method": "r²SCAN", "program": "dft", "energy_above_hull_meV_per_atom": 73, "magnetic_order": "antiferromagnetic", "kind_of_order_is_decided_in_this_method": false}, "notes_on_the_results": {"notes": ["In the calculated order, spins are opposed in half of the Ti–Ti pairs at 3.16 Å and in none at 3.20 Å. The real crystal's pattern can be another.", "It is an altermagnet, of d-wave type. No translation or inversion takes one spin's atoms to the other's, but a fourfold rotation does. So the two spins' bands are split, with a sign that changes across two surfaces through Γ. Of the orders that were searched, the best that isn't an altermagnet lies within 4 meV per Ti of it, which is too close to rank. That compares the best order of each sort on the structure and k-points of the search's rougher runs, and so leaves out what each gains by relaxing. An order that alternates from cell to cell is no altermagnet. For each of the 3 distinct ways to double the cell, the one that is most like this order was also run, with no atom moved from this order's own relaxed structure. The lowest of those, which alternates across the (100) planes, lies within 4 meV per Ti of it, which is too close to rank. The energy that is given for the best other order counts the lowest of the doubled cells too.", "The splittings leave out spin–orbit coupling, and are between each band and the same band of the other spin at its k-point. A mean splitting is over a mesh of 251 k-points that is skewed to keep off the planes where symmetry allows no splitting. The largest splitting found in the top 1 eV of the filled states is 0.37 eV, between −0.93 and −0.56 eV from the Fermi level, at the zone-boundary point k = (0.5, 0.5, 0). Bands are paired in order of energy, which understates a splitting where they cross. By BoltzTraP2, at 300 K and with one relaxation time for both spins, a current is polarised by up to 9%, one way along [1 1 0] and the other way along [1 −1 0]. Here k is in the reciprocal axes of the conventional cell.", "The remaining notes are on the crystal's structure and ground state.", "The magnetic order is undecided, since the lowest states are too close to rank with confidence. Only some starts reach its moments, and DFT often gives such a metal moments that the real one lacks, so this one's may not be real."]}, "run_times": {"this_property": ["r²SCAN single point with band energies (14 atoms, 320 k-points, bands at 125 k-points, spin-polarised): 75 s on 16 vCPUs (AMD EPYC).", "BoltzTraP2, band interpolation and Boltzmann transport for one spin (14 atoms, 12 bands, 176 irreducible k-points): 3 s on 16 vCPUs (AMD EPYC).", "r²SCAN single point, 4 runs (spin-polarised): from 26 s (14 atoms, 192 k-points) to 5.6 min (28 atoms, 96 k-points) on 16 vCPUs (AMD EPYC), summing to 10 min.", "Together these used 3.1 vCPU-hours."]}}